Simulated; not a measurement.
{"title": "CH₃* + H* → CH₄(g), at two neighbouring rebonded atoms at a step's foot (Ge–CH₃ and Ge–H) on otherwise H-covered Si(001)-2×1 with rebonded SB steps", "sort": "recombinative desorption", "process": "epitaxy on Si from the vapour, or its doping, pretreatment or contamination", "equation": "CH₃* + H* → CH₄(g)", "surface": "H-covered Si(001)-2×1 with rebonded SB steps: a strip of the top layer, three dimers long, that repeats every eight surface spacings. The steps cross its dimer rows, and the lower terrace's first atoms are bonded to their edges. Each dangling bond bears H, except at the reacting site. The site is two neighbouring rebonded atoms at a step's foot (Ge and Ge), of which the first bears CH₃ and the second H. In the equation, * marks a group on the surface.", "series": [{"series": "recombinative desorption, as the face changes (reaction: CH₃* + H* → CH₄(g); crystal: Si; cover of the other sites: H; site's atoms: Ge and Ge)", "what_changes": "the face", "here": "(001)-2×1 with rebonded SB steps, at two neighbouring rebonded atoms at a step's foot (Ge–CH₃ and Ge–H)"}, {"series": "recombinative desorption, as the reaction changes (crystal: Si; face: (001)-2×1 with rebonded SB steps; cover of the other sites: H; site: two neighbouring rebonded atoms at a step's foot; site's atoms: Ge and Ge)", "what_changes": "the reaction", "here": "CH₃* + H* → CH₄(g), at two neighbouring rebonded atoms at a step's foot (Ge–CH₃ and Ge–H)"}, {"series": "recombinative desorption, as the site's atoms change (reaction: CH₃* + H* → CH₄(g); crystal: Si; face: (001)-2×1 with rebonded SB steps; cover of the other sites: H; site: two neighbouring rebonded atoms at a step's foot)", "what_changes": "the site's atoms", "here": "at two neighbouring rebonded atoms at a step's foot (Ge–CH₃ and Ge–H)"}, {"series": "recombinative desorption, as the cover of the other sites changes (reaction: CH₃* + H* → CH₄(g); crystal: Si; face: (001)-2×1 with rebonded SB steps; at two neighbouring rebonded atoms at a step's foot (Ge–CH₃ and Ge–H))", "what_changes": "the cover of the other sites", "here": "H"}, {"series": "recombinative desorption, as the site changes (reaction: CH₃* + H* → CH₄(g); crystal: Si; face: (001)-2×1 with rebonded SB steps; cover of the other sites: H; site's atoms: Ge and Ge)", "what_changes": "the site", "here": "at two neighbouring rebonded atoms at a step's foot (Ge–CH₃ and Ge–H)"}], "method": {"slab": "The slab has 7 atomic layers, and was built at the bulk's r²SCAN+rVV10 lattice constants. Its lowest two layers are held, as is the underside's ending of H. The top's reconstruction and cover were chosen, and weren't tested against others. For this record DFT relaxed all but the 128 held atoms of the slab's 299 (Ge₂Si₂₀₂CH₉₄), in a periodic cell of 15.37 by 30.75 Å at 90° (4.73 nm²) that is 25 Å high.", "dft": "Plane-wave PAW DFT in our DFT code, with a cutoff of 510 eV (around which the plane waves fade out), the single k-point (0.25, 0.25), Gaussian smearing of 0.02 eV and a dipole correction. Each gas is one molecule in a box, at the same cutoff. Structures were converged on r²SCAN+rVV10's own forces, to 0.03 eV/Å unless a doubt says otherwise, by our optimiser, in which a learned potential only chooses the next point. Each energy is then a single point with a search for lower electronic states, magnetic ones included. The values in HSE06-D3(BJ), rev-vdW-DF2 and RPBE are such single points on r²SCAN+rVV10's structures, and not those methods' own minima or saddles. RPBE has no dispersion term, so can put a state that dispersion binds, as it does a large adsorbed molecule, far too high.", "search": "Paths were searched with the potential PET-MAD (PET-MAD-S 1.6, learned from r²SCAN without spin), with D3(BJ) added. From 1 choice of reacting atoms it relaxed 95 poses with the bonds half made, tried to climb from 1 of them to saddles, and drove the bonds from 10 other starts, and found 10 paths, repeats included. One of the lowest paths was then tried in DFT. Each saddle has a negative curvature in DFT, and was followed down on both sides. A lower path, or another reaction altogether, may exist.", "clusters": "A value “on a cluster” is the slab's in HSE06-D3(BJ), plus the named method's less HSE06-D3(BJ)'s on CH18Ge2Si7, which is cut from each structure around the reacting atoms, with H on its 14 cut bonds. A gas is its own cluster. Those runs are our DFT code's, all-electron and scalar-relativistic, with the functionals in x2c-TZVPPall with added diffuse functions, and with no counterpoise correction. CCSD(T) is on restricted Hartree–Fock orbitals, with a frozen core and frozen natural orbitals, in x2c-TZVPPall, and MP2 adds the step to x2c-QZVPPall with diffuse functions, without extrapolating. Whatever the cluster leaves out, such as most of a molecule's binding by dispersion, stays the hybrid's. As a test of the cut, the change from r²SCAN+rVV10 to HSE06-D3(BJ) in the barrier differs by 0.00 eV between cluster and slab, or 0% of that value.", "zero_point_terms": "They are harmonic, from the vibrations of 12 atoms at and around the reacting bonds, with all the others held. Each is for r²SCAN+rVV10's own states, and needn't suit a method whose value is between others."}, "known_errors": ["This sort of step missed our check against measurements. Against 6 measured barriers to the desorption of H₂ from Si, Ge and diamond, and of HCl and HBr from Ge, with zero-point terms added and the lowest of our mechanisms for each, r²SCAN+rVV10 was off by 0.33 eV on average (15% of their mean size), and too high in 4. On the same structures the error was 0.34 eV (15%) in HSE06-D3(BJ), 0.43 eV (19%) in rev-vdW-DF2, 0.49 eV (21%) in RPBE. Of 8 differences over 0.3 eV between those cases, r²SCAN+rVV10 had the right sign in 8, and was off by 0.63 eV (39%) on average. Most of the references rest on desorption peaks with an assumed prefactor, and are uncertain by about 15%. The largest misses, on diamond, are each for one mechanism. ", "In 94 random steps of this kind, a second search with two to four times the tries found a path more than 0.1 eV lower, or one with no barrier, in 6, where barriers averaged 1.0 eV. Six slower ones hadn't ended, and neither search can find a mechanism that wasn't among its routes.", "On our structures, mostly of non-metals, VASP's single points repeated 133 of r²SCAN+rVV10's barriers to 0.008 eV on average (1% of their mean size), and 159 reaction energies to 0.012 eV (1%). A finer k-mesh moved such values by under 0.01 eV on average (under 1%), and by 0.17 eV at most.", "Energies are electronic ones, extrapolated to no smearing, with no zero-point, thermal or entropy terms and no spin–orbit coupling. They hold for this slab and coverage, and the slab's size wasn't varied for this case."], "doubts": ["Some of these results are doubtful; see the notes after them."], "reacting_bonds": {"site_and_mechanism": "the two groups join and leave", "bonds_to_form": ["C296–H295"], "bonds_to_break": ["Ge23–C296", "Ge24–H295"]}, "outcome": "One saddle was found on the path.", "values": [{"quantity": "barrier", "definition": "The energy of the saddle less that of the surface before the step.", "eV": {"r²SCAN+rVV10": 2.47, "CCSD(T) on a cluster": 2.8, "HSE06-D3(BJ)": 2.52, "rev-vdW-DF2": 2.22, "RPBE": 2.27, "ωB97M-V on a cluster": 2.83}, "agreement": "The slab's 3 methods with dispersion span 0.30 eV, or 12% of r²SCAN+rVV10's value.", "zero_point_term_to_add_eV": {"r²SCAN+rVV10": -0.1}}, {"quantity": "reverse barrier", "definition": "The energy of the saddle less that of the path's end.", "eV": {"r²SCAN+rVV10": 1.28, "CCSD(T) on a cluster": null, "HSE06-D3(BJ)": 1.31, "rev-vdW-DF2": 1.16, "RPBE": 1.33, "ωB97M-V on a cluster": null}, "agreement": "The slab's 3 methods with dispersion span 0.15 eV, or 12% of r²SCAN+rVV10's value.", "zero_point_term_to_add_eV": {"r²SCAN+rVV10": -0.13}}, {"quantity": "reaction energy", "definition": "The energy of the products apart less that of the surface before the step. It's negative where the step releases energy. The surface after is the lowest of 3 relaxed forms.", "eV": {"r²SCAN+rVV10": 1.33, "CCSD(T) on a cluster": null, "HSE06-D3(BJ)": 1.38, "rev-vdW-DF2": 1.19, "RPBE": 0.86, "ωB97M-V on a cluster": null}, "agreement": "The slab's 3 methods with dispersion agree on the sign, and span 0.19 eV, or 14% of r²SCAN+rVV10's value. RPBE, without dispersion, has the same sign as r²SCAN+rVV10.", "zero_point_term_to_add_eV": {"r²SCAN+rVV10": 0.01}}, {"quantity": "reaction energy before anything leaves", "definition": "The energy of the path's end less that of the surface before the step.", "eV": {"r²SCAN+rVV10": 1.19, "CCSD(T) on a cluster": null, "HSE06-D3(BJ)": 1.21, "rev-vdW-DF2": 1.06, "RPBE": 0.94, "ωB97M-V on a cluster": null}, "agreement": "The slab's 3 methods with dispersion agree on the sign, and span 0.15 eV, or 13% of r²SCAN+rVV10's value. RPBE, without dispersion, has the same sign as r²SCAN+rVV10.", "zero_point_term_to_add_eV": {"r²SCAN+rVV10": 0.03}}, {"quantity": "desorption energy of what leaves", "definition": "The energy of the products apart less that of the path's end. It includes the surface's relaxation afterwards, and no barrier to it was searched for.", "eV": {"r²SCAN+rVV10": 0.14, "CCSD(T) on a cluster": null, "HSE06-D3(BJ)": 0.17, "rev-vdW-DF2": 0.13, "RPBE": -0.08, "ωB97M-V on a cluster": null}, "agreement": "The slab's 3 methods with dispersion agree on the sign, and span 0.04 eV, or 29% of r²SCAN+rVV10's value. RPBE, without dispersion, has the opposite sign to r²SCAN+rVV10.", "zero_point_term_to_add_eV": {"r²SCAN+rVV10": -0.02}}], "rate_constants": {"about": "log₁₀ of rates in s⁻¹ over one saddle at one site, by harmonic transition-state theory. Each takes its method's energies, and r²SCAN+rVV10's quantum vibrations of the atoms that the zero-point terms cover, with those under 50 cm⁻¹ raised to that. The spread is that of the methods with dispersion. It isn't the whole error, since tunnelling, other paths, anharmonic motion and the other atoms' entropy are left out. None is given where a barrier is too low for the theory, or from a molecule that the method binds by under 3kT. They haven't been checked against measurements, and aren't rates of growth or etching.", "tables": [{"of": "From the surface before the step over the saddle.", "rates": [{"celsius": 400, "log10_per_second": {"r²SCAN+rVV10": -4.8, "CCSD(T) on a cluster": -7.3, "HSE06-D3(BJ)": -5.2, "rev-vdW-DF2": -2.9, "RPBE": -3.3, "ωB97M-V on a cluster": -7.5}, "spread_in_decades": 4.6}, {"celsius": 600, "log10_per_second": {"r²SCAN+rVV10": -0.7, "CCSD(T) on a cluster": -2.6, "HSE06-D3(BJ)": -1.0, "rev-vdW-DF2": 0.8, "RPBE": 0.5, "ωB97M-V on a cluster": -2.7}, "spread_in_decades": 3.5}, {"celsius": 800, "log10_per_second": {"r²SCAN+rVV10": 1.9, "CCSD(T) on a cluster": 0.4, "HSE06-D3(BJ)": 1.7, "rev-vdW-DF2": 3.1, "RPBE": 2.8, "ωB97M-V on a cluster": 0.2}, "spread_in_decades": 2.9}, {"celsius": 1000, "log10_per_second": {"r²SCAN+rVV10": 3.7, "CCSD(T) on a cluster": 2.4, "HSE06-D3(BJ)": 3.5, "rev-vdW-DF2": 4.7, "RPBE": 4.5, "ωB97M-V on a cluster": 2.3}, "spread_in_decades": 2.4}]}]}, "notes": ["CCSD(T) on a cluster gave no energy for the path's end and the surface after the step. A closed shell or a doublet on the cluster can't stand for the slab's spin.", "HSE06-D3(BJ)'s values, and those on a cluster that build on them, are less sure, since the program warned of the saddle (dispersion reference change).", "ωB97M-V on a cluster gave no energy for the path's end and the surface after the step. A closed shell or a doublet on the cluster can't stand for the slab's spin."], "states": {"about": "All of these are r²SCAN+rVV10's, unless a key names another method. An atom's number is its place in the cell, and a bonded neighbour is any atom within about 1.3 times the sum of the covalent radii, which at a saddle can be a mere contact. Energies count from the surface before the step, with any arriving gas far away. An imaginary wavenumber is from DFT's curvature along a direction that the optimiser's model gave, so its size is a lower limit. Stiff vibrations are the harmonic ones above 1300 cm⁻¹, of the atoms around the reacting bonds alone. Bader's charges are left out where their basins were doubtful, and on a slab with covalent bonds between like atoms, where their signs can mislead. Löwdin's are on another scale, and are too positive by the electrons that their orbitals miss, as their mean shows. Atoms' moments are Hirshfeld's. A slab's gap and edges are those of the whole thin slab at its k-points, surface states and underside included, so they aren't the material's own. Those points omit Γ, so they can overstate even the slab's gap, and serve only to compare states. Where a molecule has no bound empty level, its LUMO is a state of its box. The dipole is the whole cell's, and is positive where its positive end is on top.", "in_order": [{"state": "the surface before the step", "is": "a minimum", "energy_eV": 0.0, "lengths_Å": {"C296–H295": 3.82, "Ge23–C296": 1.97, "Ge24–H295": 1.54}, "stiff_vibrations_per_cm": [1450, 1451, 2047, 3034, 3128, 3132], "bonded_neighbours_Å": {"Ge23": "C296 1.97, Si55 2.43, Si54 2.44, Si27 2.56", "Ge24": "H295 1.54, Si55 2.42, Si56 2.43, Si28 2.55", "H295": "Ge24 1.54", "C296": "H299 1.09, H298 1.09, H297 1.09, Ge23 1.97"}, "loewdin_charges_e": {"Ge23": 0.25, "Ge24": 0.04, "H295": -0.02, "C296": -0.67, "mean of all atoms": 0.04}, "gap_eV": {"r²SCAN+rVV10": 1.42, "HSE06-D3(BJ)": 1.86}, "band_edges_from_the_vacuum_eV": {"r²SCAN+rVV10": {"highest_filled": -5.25, "lowest_empty": -3.83}, "HSE06-D3(BJ)": {"highest_filled": -5.48, "lowest_empty": -3.63}}, "dipole_e_Å": 0.57}, {"state": "the path's start", "is": "a minimum", "energy_eV": 0.0, "lengths_Å": {"C296–H295": 3.84, "Ge23–C296": 1.97, "Ge24–H295": 1.54}}, {"state": "the saddle", "is": "a saddle", "energy_eV": 2.47, "lengths_Å": {"C296–H295": 1.42, "Ge23–C296": 2.25, "Ge24–H295": 1.91}, "angles_deg": {"Ge23–C296–H295": 78, "Ge24–H295–C296": 175}, "imaginary_wavenumber_per_cm": 1269, "stiff_vibrations_per_cm": [1353, 1427, 1472, 2855, 3044, 3132], "bonded_neighbours_Å": {"Ge23": "C296 2.25, Si55 2.40, Si54 2.49, Si27 2.56", "Ge24": "H295 1.91, Si55 2.43, Si56 2.51, Si28 2.59", "H295": "Ge24 1.91", "C296": "H298 1.09, H297 1.09, H299 1.11, Ge23 2.25"}, "loewdin_charges_e": {"Ge23": 0.2, "Ge24": -0.16, "H295": 0.15, "C296": -0.68, "mean of all atoms": 0.04}, "gap_eV": {"r²SCAN+rVV10": 1.38, "HSE06-D3(BJ)": 1.78}, "dipole_e_Å": 0.67}, {"state": "the path's end", "is": "a minimum", "energy_eV": 1.19, "lengths_Å": {"C296–H295": 1.09, "Ge23–C296": 4.1, "Ge24–H295": 3.39}, "bonded_neighbours_Å": {"Ge23": "Si55 2.43, Si54 2.44, Si27 2.58", "Ge24": "Si55 2.43, Si56 2.44, Si28 2.58", "H295": "C296 1.09", "C296": "H297 1.09, H299 1.09, H298 1.09, H295 1.09"}, "loewdin_charges_e": {"Ge23": -0.03, "Ge24": -0.03, "H295": 0.18, "C296": -0.64, "mean of all atoms": 0.04}, "moments_muB": {"cell": 0.0, "Ge23": 0.51, "Ge24": -0.51}, "gap_eV": {"r²SCAN+rVV10": 1.03, "HSE06-D3(BJ)": 1.37}, "dipole_e_Å": 0.49}, {"state": "the surface after the step", "is": "a minimum", "bonded_neighbours_Å": {"Ge23": "Si55 2.43, Si54 2.44, Si27 2.58", "Ge24": "Si55 2.43, Si56 2.44, Si28 2.58"}, "loewdin_charges_e": {"Ge23": -0.03, "Ge24": -0.03, "mean of all atoms": 0.04}, "moments_muB": {"cell": 0.0, "Ge23": 0.52, "Ge24": -0.52}, "gap_eV": {"r²SCAN+rVV10": 1.04, "HSE06-D3(BJ)": 1.38}, "band_edges_from_the_vacuum_eV": {"r²SCAN+rVV10": {"highest_filled": -5.08, "lowest_empty": -4.03}, "HSE06-D3(BJ)": {"highest_filled": -5.24, "lowest_empty": -3.86}}, "dipole_e_Å": 0.46}, {"state": "the leaving gas", "is": "a molecule of CH₄", "lengths_Å": {"C296–H295": 1.09}, "bonded_neighbours_Å": {"H295": "C296 1.09", "C296": "H299 1.09, H295 1.09, H298 1.09, H297 1.09"}, "loewdin_charges_e": {"H295": 0.21, "C296": -0.65, "mean of all atoms": 0.04}, "homo_lumo_gap_eV": {"r²SCAN+rVV10": 9.74, "HSE06-D3(BJ)": 10.18}}]}, "structures": {"about": "Positions in Å of the reacting groups and the atoms that hold them, with the vacuum along +z. The slab is periodic in its plane, so two bonded atoms may be printed a cell apart. The minima and saddles are r²SCAN+rVV10's.", "the path's start": "Ge23 7.70 10.60 13.80; Ge24 11.52 10.62 13.77; Si27 7.75 13.15 13.58; Si28 11.47 13.16 13.58; Si54 5.74 9.87 12.55; Si55 9.60 9.83 12.52; Si56 13.48 9.87 12.55; H295 11.51 10.11 15.22; C296 7.70 9.93 15.65; H297 7.64 8.84 15.64; H298 8.61 10.23 16.16; H299 6.84 10.33 16.18", "the saddle": "Ge23 7.90 10.65 13.63; Ge24 11.37 10.57 13.97; Si27 7.78 13.20 13.56; Si28 11.45 13.14 13.58; Si54 5.77 9.84 12.63; Si55 9.75 9.84 12.32; Si56 13.39 9.87 12.65; H295 9.81 10.23 15.01; C296 8.58 10.02 15.68; H297 8.87 8.99 15.91; H298 8.87 10.71 16.47; H299 7.47 10.00 15.77", "the path's end": "Ge23 7.69 10.62 13.77; Ge24 11.53 10.62 13.77; Si27 7.74 13.19 13.58; Si28 11.47 13.19 13.58; Si54 5.73 9.86 12.54; Si55 9.61 9.80 12.54; Si56 13.49 9.86 12.54; H295 9.83 12.19 16.25; C296 9.33 12.13 17.21; H297 9.52 11.15 17.64; H298 9.71 12.90 17.87; H299 8.26 12.26 17.08"}, "notes_on_the_results": {"doubts": ["A further relaxation, which began with an unpaired electron on each lone dangling bond, lowered the path's end by 0.09 eV and the surface after the step by 0.11 eV in r²SCAN+rVV10, and the values use that form. The way to it wasn't calculated, and any other state with two such bonds may be too high by about as much."]}, "run_times": ["relaxations with the learned potential PET-MAD and D3(BJ) (299 atoms): 46 s on 8 vCPUs (Intel Xeon).", "search for the step's paths with the learned potential PET-MAD and D3(BJ) (299 atoms): 6,344 s on 16 vCPUs (AMD EPYC).", "r²SCAN+rVV10 relaxation in our DFT code, with the learned potential PET-MAD choosing the steps, 8 runs (294 to 301 atoms): 136 to 802 s each on 16 vCPUs (AMD EPYC, Intel Xeon).", "a run of our DFT code that needed more memory, 8 runs (294 to 299 atoms): 262 to 728 s each on 16 vCPUs (AMD EPYC, Intel Xeon).", "r²SCAN+rVV10 single point in our DFT code, with a search for lower electronic states, 12 runs (294 to 299 atoms): 340 to 1,273 s each on 32 vCPUs (AMD EPYC 9755, Intel Xeon).", "r²SCAN+rVV10 search for saddles and their ends in our DFT code, with the learned potential PET-MAD choosing the steps (299 atoms): 4,295 s on 32 vCPUs (Intel Xeon).", "r²SCAN+rVV10 relaxation of a molecule in our DFT code, with the learned potential PET-MAD choosing the steps (5 atoms): 14 s on 8 vCPUs (AMD EPYC).", "r²SCAN+rVV10 single point of a molecule in our DFT code, with a search for lower electronic states (5 atoms): 17 s on 8 vCPUs (AMD EPYC).", "r²SCAN+rVV10 relaxation in our DFT code, with the learned potential PET-MAD choosing the steps, 2 runs (299 atoms): 674 to 1,653 s each on 32 vCPUs (AMD EPYC, Intel Xeon).", "rev-vdW-DF2 single point of a molecule in our DFT code, with a search for lower electronic states (5 atoms): 28 s on 8 vCPUs (Intel Xeon).", "RPBE single point of a molecule in our DFT code, with a search for lower electronic states (5 atoms): 20 s on 8 vCPUs (Intel Xeon).", "HSE06-D3(BJ) single point of a molecule in our DFT code, with a search for lower electronic states (5 atoms): 33 s on 8 vCPUs (Intel Xeon).", "rev-vdW-DF2 single point in our DFT code, with a search for lower electronic states (299 atoms): 125 s on 32 vCPUs (AMD EPYC).", "RPBE single point in our DFT code, with a search for lower electronic states (299 atoms): 263 s on 16 vCPUs (AMD EPYC).", "HSE06-D3(BJ) single point in our DFT code, with a search for lower electronic states (299 atoms): 2,068 s on 32 vCPUs (AMD EPYC 9755).", "rev-vdW-DF2 single points on 3 structures in our DFT code, with a search for lower electronic states (299 atoms): 1,581 s on 32 vCPUs (AMD EPYC 9755).", "RPBE single points on 3 structures in our DFT code, with a search for lower electronic states (299 atoms): 1,575 s on 32 vCPUs (Intel Xeon).", "HSE06-D3(BJ) single points on 3 structures in our DFT code, with a search for lower electronic states (299 atoms): 4,687 s on 32 vCPUs (AMD EPYC).", "r²SCAN+rVV10 force constants by finite differences in our DFT code, 3 runs (294 to 299 atoms): 5,385 to 11,024 s each on 16 vCPUs (Intel Xeon).", "r²SCAN+rVV10 force constants by finite differences in our DFT code (299 atoms): 6,109 s on 32 vCPUs (AMD EPYC).", "r²SCAN+rVV10 force constants by finite differences in our DFT code (5 atoms): 177 s on 8 vCPUs (Intel Xeon).", "single points of a molecule or a capped cluster in HSE06-D3(BJ), ωB97M-V, r²SCAN+rVV10, in a triple-zeta basis, in our DFT code, 3 runs (5 to 28 atoms): 3 to 42 s each on 8 vCPUs (AMD EPYC).", "CCSD(T) of a molecule or a capped cluster in a triple-zeta basis, with MP2 in a quadruple-zeta one, in our DFT code, 2 runs (28 atoms): 390 to 400 s each on 32 vCPUs (AMD EPYC, Intel Xeon).", "CCSD(T) of a molecule or a capped cluster in a triple-zeta basis, with MP2 in a quadruple-zeta one, in our DFT code (5 atoms): 4 s on 8 vCPUs (AMD EPYC)."]}